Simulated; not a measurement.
{"formula": "Cs2Cu2ZrTe4", "space_group": "C222", "property": "band gap under pressure", "method": {"name": "r²SCAN+rVV10, from cells of slightly less and more volume with the shape and atoms relaxed, at 0 K", "program": "dft", "known_error": "In our tests of r²SCAN on nine mostly stiff crystals without moments, the gap's dE/d ln V was on average 1.0 eV from the measured one and its dE/dP 7 meV per GPa, though a soft crystal's error per GPa can be many times that."}, "notes": ["The slopes leave out spin–orbit coupling, which can change them.", "The remaining notes are on the crystal's structure and ground state.", "r²SCAN+rVV10 puts Cu's and Ag's filled d levels too high, so such a compound's gap is typically 0.6 to 1.1 eV too narrow, and can close."], "structure": {"cell": {"a": 6.232, "b": 15.326, "c": 6.235}, "sites": [["Cs", "4k", 0.25, 0.25, 0.2493], ["Cu", "2a", 0, 0, 0], ["Cu", "2c", 0.5, 0, 0.5], ["Zr", "2b", 0, 0.5, 0], ["Te", "8l", 0.2406, 0.0973, 0.7407]], "relaxed_in": "r²SCAN+rVV10", "starting_structure": "a calculated one, made by putting other elements into a structure from the Materials Project or the Crystallography Open Database and relaxing it with the learned potential PET-OMat"}, "values": {"gap_slope_with_pressure_meV_per_GPa": -69.5, "gap_slope_with_log_volume_eV": 1.85, "least_direct_gap_slope_with_log_volume_eV": 1.48, "hydrostatic_bulk_modulus_GPa": 26.7}, "ground_state": {"method": "r²SCAN+rVV10", "program": "dft", "energy_above_hull_meV_per_atom": 0, "band_gap_eV": 1.45, "band_gap_with_spin_orbit_eV": 1.43, "magnetic_order": "none"}, "notes_on_the_results": {"notes": ["With 2% less and more volume (steps of 0.02 in ln V), and the shape and atoms relaxed, the pressure changes by +0.56 and −0.51 GPa, which is a bulk modulus of 26.7 GPa. Each 1% of volume changes a by 0.27%, b by 0.46% and c by 0.27%.", "The r²SCAN+rVV10 gap changes by −38 meV when squeezed and by +36 meV when stretched, so dE/d ln V is 1.85 eV and dE/dP is −69.5 meV per GPa.", "The least direct gap changes by −30 meV when squeezed and by +29 meV when stretched, so its dE/d ln V is 1.48 eV and its dE/dP is −55.3 meV per GPa."]}, "run_times": {"this_property": ["r²SCAN+rVV10 relaxation in a fixed cell, 6 runs (9 atoms, 144 k-points): from 7 s (2 steps) to 17 s (3 steps) on 16 vCPUs (AMD EPYC), summing to 63 s.", "r²SCAN+rVV10 single point with band energies, 3 runs (9 atoms, 36 k-points, bands at 37 k-points): 15 to 16 s each on 4 vCPUs (AMD EPYC), summing to 46 s.", "Together these used 20 vCPU-minutes."]}}